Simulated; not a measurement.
{"material": "monolayer ZrSe₂ on Cu(100)", "family": "contacts to monolayer semiconductors", "design": {"channel": "ZrSe2", "contact": "Cu", "face": "(100)"}, "system": "monolayer ZrSe₂ on Cu(100)", "channel": "ZrSe₂", "contact": "Cu", "contact_structure": "fcc", "contact_face": "(100)", "method": "One unstrained sheet on a slab of the contact, relaxed in r²SCAN+rVV10 by our DFT code, with 0.1 eV of Gaussian smearing, from a structure that the learned potential PET-MAD had chosen and relaxed. The free sheet's HSE06 band edges, with spin–orbit shifts from r²SCAN in VASP, are placed by the electrostatic potential at the sheet's innermost atoms. The values are the cells' weighted mean.", "check_against_measurements": {"summary": "Against published spectra of 18 monolayers on clean conductors (such as those of Bruix et al.), hole barriers were 0.20 eV off (root mean square, and 0.64 at worst), and the change from one channel to another 0.13 eV off, while three monolayer transistors' electron barriers (Xing et al. and Liu et al.) were 0.16 to 0.63 eV under the calculated ones. The change from one contact to another is much less sure: in those spectra it was 0.23 eV off, no better than predicting no change (0.20), and in devices, mostly of thicker flakes that were calculated as one sheet, it was 0.34 eV off against 0.42, a gain that rests on one laboratory's series, with only 5 of 14 large calculated changes measured at half their size or more. One more measured contact gave no result, as its relaxation didn't settle. A later comparison, with one spectrum each of MoSSe, WSSe, PtTe₂, phosphorene, arsenene and PbI₂ (such as that of Sakano et al.), was worse: their hole barriers were 0.38 eV off (0.73 for phosphorene), and a change of channel 0.41 eV, against 0.73 for predicting none. Beyond those, only the dichalcogenides of Mo and W, PtSe₂, InSe and GaSe were compared. The other properties, the metallic compounds and most of the other contacts weren't.", "properties": {"electron barrier": {"bar": "missed, with an error of 0.23 eV in a change of contact in spectra, against 0.20 for predicting no change, though it met the bar in devices and, over all the spectra, for a change of channel", "least_change_taken_as_resolved": "0.45 eV"}, "hole barrier": {"bar": "missed, with an error of 0.23 eV in a change of contact in spectra, against 0.20 for predicting no change, though it met the bar in devices and, over all the spectra, for a change of channel", "least_change_taken_as_resolved": "0.45 eV"}}, "failed": {"a barrier's change between two contacts, against spectra": "an error in a change of 0.23 eV, against a bar of 0.40 and 0.20 for predicting no change, though it beat that against devices"}}, "limits": "This is an ideal, clean and static contact to an undoped sheet, unlike a metal that is evaporated straight onto one. The free sheet's edges are moved rigidly, which leaves out the contact's screening of the gap and the mixing of their states. Barriers read from transistors can be far lower. Only pure Fe, Co and Ni have spin, and no charge density wave is looked for, though a contact's free top layer can relax into one. The sheet can shift one thin slab's work function by up to about 0.3 eV.", "caution": "Some of these results are doubtful; see the notes after them.", "definitions": "The electron barrier is the sheet's conduction edge less the Fermi level, and the hole barrier the Fermi level less its valence edge. The spacing is between the two facing planes of atoms. The work of separation parts the two without letting either relax.", "free_sheet": {"structure": "1T", "lattice_A": [3.792, 3.792], "ionisation_energy_eV": 6.015, "electron_affinity_eV": 4.972}, "values": {"electron_barrier_eV": 0.261, "hole_barrier_eV": 0.781, "work_function_of_slab_underside_eV": 4.668, "vacuum_level_change_on_adding_sheet_eV": 0.374, "rigid_work_of_separation_J_per_m2": 1.092, "spacing_between_outer_planes_A": 2.28}, "cells": [{"contact_thickness": "5 planes", "contact_strains": [0.0256, -0.0423], "area_A2": 74.73, "weight": 0.5, "values": {"electron_barrier_eV": 0.269, "hole_barrier_eV": 0.774, "work_function_of_slab_underside_eV": 4.649, "vacuum_level_change_on_adding_sheet_eV": 0.395, "rigid_work_of_separation_J_per_m2": 1.111, "spacing_between_outer_planes_A": 2.281}, "largest_force_eV_per_A": 0.006, "structure_from_learned_potential": {"cell_A": [[-7.585, 0.0, 0.0], [1.896, -9.853, 0.0], [0.0, 0.0, 26.703]], "symbols": ["Zr", "Se", "Se", "Zr", "Se", "Se", "Zr", "Se", "Se", "Zr", "Se", "Se", "Zr", "Se", "Se", "Zr", "Se", "Se", "Cu", "Cu", "Cu", "Cu", "Cu", "Cu", "Cu", "Cu", "Cu", "Cu", "Cu", "Cu", "Cu", "Cu", "Cu", "Cu", "Cu", "Cu", "Cu", "Cu", "Cu", "Cu", "Cu", "Cu", "Cu", "Cu", "Cu", "Cu", "Cu", "Cu", "Cu", "Cu", "Cu", "Cu", "Cu", "Cu", "Cu", "Cu", "Cu", "Cu", "Cu", "Cu", "Cu", "Cu", "Cu", "Cu", "Cu", "Cu", "Cu", "Cu", "Cu", "Cu", "Cu", "Cu", "Cu", "Cu", "Cu", "Cu", "Cu", "Cu"], "positions_A": [[-9.48, -16.23, 18.125], [-9.496, -14.048, 19.703], [-7.603, -15.078, 16.476], [-11.389, -12.932, 18.162], [-11.402, -10.72, 19.671], [-9.516, -11.872, 16.455], [-5.73, -16.221, 18.104], [-5.714, -14.047, 19.684], [-3.808, -15.121, 16.538], [-7.619, -12.924, 18.156], [-7.598, -10.716, 19.67], [-5.704, -11.841, 16.535], [-9.504, -9.661, 18.102], [-9.494, -7.476, 19.673], [-7.626, -8.575, 16.431], [-5.709, -9.632, 18.101], [-5.712, -7.453, 19.656], [-3.793, -8.555, 16.417], [-5.531, -7.381, 14.171], [-5.376, -4.918, 14.193], [-5.199, -2.449, 14.227], [-5.058, 0.017, 14.216], [-3.019, -7.393, 14.218], [-2.84, -4.932, 14.202], [-2.689, -2.454, 14.219], [-2.52, 0.012, 14.215], [-0.472, -7.404, 14.212], [-0.329, -4.946, 14.216], [-0.152, -2.476, 14.192], [0.001, -0.018, 14.204], [0.711, -8.621, 12.423], [0.869, -6.158, 12.423], [-6.558, -3.695, 12.423], [-6.4, -1.232, 12.423], [-4.345, -8.621, 12.423], [-4.187, -6.158, 12.423], [-4.029, -3.695, 12.423], [-3.871, -1.232, 12.423], [-1.817, -8.621, 12.423], [-1.659, -6.158, 12.423], [-1.501, -3.695, 12.423], [-1.343, -1.232, 12.423], [-2.528, 0.0, 10.597], [-0.474, -7.39, 10.597], [-0.316, -4.926, 10.597], [-0.158, -2.463, 10.597], [0.0, 0.0, 10.597], [-5.53, -7.39, 10.597], [-5.372, -4.926, 10.597], [-5.214, -2.463, 10.597], [-5.056, 0.0, 10.597], [-3.002, -7.39, 10.597], [-2.844, -4.926, 10.597], [-2.686, -2.463, 10.597], [-3.871, -1.232, 8.765], [-1.817, -8.621, 8.765], [-1.659, -6.158, 8.765], [-1.501, -3.695, 8.765], [-1.343, -1.232, 8.765], [0.711, -8.621, 8.765], [0.869, -6.158, 8.765], [-6.558, -3.695, 8.765], [-6.4, -1.232, 8.765], [-4.345, -8.621, 8.765], [-4.187, -6.158, 8.765], [-4.029, -3.695, 8.765], [-5.214, -2.463, 7.0], [-5.056, 0.0, 7.0], [-3.002, -7.39, 7.0], [-2.844, -4.926, 7.0], [-2.686, -2.463, 7.0], [-2.528, 0.0, 7.0], [-0.474, -7.39, 7.0], [-0.316, -4.926, 7.0], [-0.158, -2.463, 7.0], [0.0, 0.0, 7.0], [-5.53, -7.39, 7.0], [-5.372, -4.926, 7.0]]}, "structure_after_dft": {"cell_A": [[-7.585, 0.0, 0.0], [1.896, -9.853, 0.0], [0.0, 0.0, 26.703]], "symbols": ["Zr", "Se", "Se", "Zr", "Se", "Se", "Zr", "Se", "Se", "Zr", "Se", "Se", "Zr", "Se", "Se", "Zr", "Se", "Se", "Cu", "Cu", "Cu", "Cu", "Cu", "Cu", "Cu", "Cu", "Cu", "Cu", "Cu", "Cu", "Cu", "Cu", "Cu", "Cu", "Cu", "Cu", "Cu", "Cu", "Cu", "Cu", "Cu", "Cu", "Cu", "Cu", "Cu", "Cu", "Cu", "Cu", "Cu", "Cu", "Cu", "Cu", "Cu", "Cu", "Cu", "Cu", "Cu", "Cu", "Cu", "Cu", "Cu", "Cu", "Cu", "Cu", "Cu", "Cu", "Cu", "Cu", "Cu", "Cu", "Cu", "Cu", "Cu", "Cu", "Cu", "Cu", "Cu", "Cu"], "positions_A": [[-9.476, -16.227, 18.126], [-9.489, -14.061, 19.709], [-7.596, -15.08, 16.481], [-11.382, -12.939, 18.178], [-11.395, -10.717, 19.661], [-9.502, -11.877, 16.472], [-5.709, -16.222, 18.102], [-5.704, -14.06, 19.692], [-3.791, -15.105, 16.538], [-7.606, -12.934, 18.176], [-7.59, -10.714, 19.659], [-5.7, -11.877, 16.541], [-9.495, -9.669, 18.099], [-9.483, -7.477, 19.649], [-7.615, -8.573, 16.426], [-5.7, -9.654, 18.079], [-5.703, -7.47, 19.632], [-3.785, -8.564, 16.413], [-5.532, -7.387, 14.148], [-5.387, -4.928, 14.193], [-5.198, -2.459, 14.221], [-5.058, 0.012, 14.199], [-3.018, -7.394, 14.2], [-2.846, -4.932, 14.203], [-2.686, -2.457, 14.219], [-2.521, 0.01, 14.199], [-0.468, -7.397, 14.204], [-0.332, -4.936, 14.197], [-0.148, -2.459, 14.193], [0.004, -0.009, 14.196], [0.711, -8.621, 12.414], [0.869, -6.158, 12.414], [-6.558, -3.695, 12.414], [-6.4, -1.232, 12.414], [-4.345, -8.621, 12.414], [-4.187, -6.158, 12.414], [-4.029, -3.695, 12.414], [-3.871, -1.232, 12.414], [-1.817, -8.621, 12.414], [-1.659, -6.158, 12.414], [-1.501, -3.695, 12.414], [-1.343, -1.232, 12.414], [-2.528, 0.0, 10.591], [-0.474, -7.39, 10.591], [-0.316, -4.926, 10.591], [-0.158, -2.463, 10.591], [0.0, 0.0, 10.591], [-5.53, -7.39, 10.591], [-5.372, -4.926, 10.591], [-5.214, -2.463, 10.591], [-5.056, 0.0, 10.591], [-3.002, -7.39, 10.591], [-2.844, -4.926, 10.591], [-2.686, -2.463, 10.591], [-3.871, -1.232, 8.777], [-1.817, -8.621, 8.777], [-1.659, -6.158, 8.777], [-1.501, -3.695, 8.777], [-1.343, -1.232, 8.777], [0.711, -8.621, 8.777], [0.869, -6.158, 8.777], [-6.558, -3.695, 8.777], [-6.4, -1.232, 8.777], [-4.345, -8.621, 8.777], [-4.187, -6.158, 8.777], [-4.029, -3.695, 8.777], [-5.214, -2.463, 7.017], [-5.056, 0.0, 7.017], [-3.002, -7.39, 7.017], [-2.844, -4.926, 7.017], [-2.686, -2.463, 7.017], [-2.528, 0.0, 7.017], [-0.474, -7.39, 7.017], [-0.316, -4.926, 7.017], [-0.158, -2.463, 7.017], [0.0, 0.0, 7.017], [-5.53, -7.39, 7.017], [-5.372, -4.926, 7.017]]}}, {"contact_thickness": "6 planes", "contact_strains": [0.0256, -0.0423], "area_A2": 74.73, "weight": 0.5, "values": {"electron_barrier_eV": 0.254, "hole_barrier_eV": 0.788, "work_function_of_slab_underside_eV": 4.686, "vacuum_level_change_on_adding_sheet_eV": 0.352, "rigid_work_of_separation_J_per_m2": 1.073, "spacing_between_outer_planes_A": 2.279}, "largest_force_eV_per_A": 0.005, "structure_from_learned_potential": {"cell_A": [[-7.585, 0.0, 0.0], [1.896, -9.853, 0.0], [0.0, 0.0, 28.511]], "symbols": ["Zr", "Se", "Se", "Zr", "Se", "Se", "Zr", "Se", "Se", "Zr", "Se", "Se", "Zr", "Se", "Se", "Zr", "Se", "Se", "Cu", "Cu", "Cu", "Cu", "Cu", "Cu", "Cu", "Cu", "Cu", "Cu", "Cu", "Cu", "Cu", "Cu", "Cu", "Cu", "Cu", "Cu", "Cu", "Cu", "Cu", "Cu", "Cu", "Cu", "Cu", "Cu", "Cu", "Cu", "Cu", "Cu", "Cu", "Cu", "Cu", "Cu", "Cu", "Cu", "Cu", "Cu", "Cu", "Cu", "Cu", "Cu", "Cu", "Cu", "Cu", "Cu", "Cu", "Cu", "Cu", "Cu", "Cu", "Cu", "Cu", "Cu", "Cu", "Cu", "Cu", "Cu", "Cu", "Cu", "Cu", "Cu", "Cu", "Cu", "Cu", "Cu", "Cu", "Cu", "Cu", "Cu", "Cu", "Cu"], "positions_A": [[-9.48, -16.231, 19.936], [-9.496, -14.047, 21.511], [-7.603, -15.081, 18.286], [-11.387, -12.932, 19.969], [-11.402, -10.722, 21.48], [-9.515, -11.871, 18.264], [-5.73, -16.222, 19.916], [-5.713, -14.046, 21.492], [-3.808, -15.123, 18.347], [-7.619, -12.925, 19.964], [-7.598, -10.719, 21.479], [-5.704, -11.841, 18.343], [-9.503, -9.661, 19.915], [-9.494, -7.476, 21.484], [-7.626, -8.575, 18.243], [-5.709, -9.633, 19.913], [-5.712, -7.454, 21.467], [-3.793, -8.556, 18.229], [-5.529, -7.381, 15.982], [-5.374, -4.919, 16.005], [-5.199, -2.449, 16.038], [-5.057, 0.016, 16.029], [-3.017, -7.394, 16.031], [-2.838, -4.933, 16.014], [-2.689, -2.454, 16.031], [-2.518, 0.012, 16.029], [-0.47, -7.404, 16.025], [-0.326, -4.946, 16.027], [-0.152, -2.476, 16.003], [0.002, -0.018, 16.014], [0.711, -8.621, 14.234], [0.869, -6.158, 14.234], [-6.558, -3.695, 14.234], [-6.4, -1.232, 14.234], [-4.345, -8.621, 14.234], [-4.187, -6.158, 14.234], [-4.029, -3.695, 14.234], [-3.871, -1.232, 14.234], [-1.817, -8.621, 14.234], [-1.659, -6.158, 14.234], [-1.501, -3.695, 14.234], [-1.343, -1.232, 14.234], [-2.528, 0.0, 12.413], [-0.474, -7.39, 12.413], [-0.316, -4.926, 12.413], [-0.158, -2.463, 12.413], [0.0, 0.0, 12.413], [-5.53, -7.39, 12.413], [-5.372, -4.926, 12.413], [-5.214, -2.463, 12.413], [-5.056, 0.0, 12.413], [-3.002, -7.39, 12.413], [-2.844, -4.926, 12.413], [-2.686, -2.463, 12.413], [-3.871, -1.232, 10.593], [-1.817, -8.621, 10.593], [-1.659, -6.158, 10.593], [-1.501, -3.695, 10.593], [-1.343, -1.232, 10.593], [0.711, -8.621, 10.593], [0.869, -6.158, 10.593], [-6.558, -3.695, 10.593], [-6.4, -1.232, 10.593], [-4.345, -8.621, 10.593], [-4.187, -6.158, 10.593], [-4.029, -3.695, 10.593], [-5.214, -2.463, 8.766], [-5.056, 0.0, 8.766], [-3.002, -7.39, 8.766], [-2.844, -4.926, 8.766], [-2.686, -2.463, 8.766], [-2.528, 0.0, 8.766], [-0.474, -7.39, 8.766], [-0.316, -4.926, 8.766], [-0.158, -2.463, 8.766], [0.0, 0.0, 8.766], [-5.53, -7.39, 8.766], [-5.372, -4.926, 8.766], [-6.558, -3.695, 7.0], [-6.4, -1.232, 7.0], [-4.345, -8.621, 7.0], [-4.187, -6.158, 7.0], [-4.029, -3.695, 7.0], [-3.871, -1.232, 7.0], [-1.817, -8.621, 7.0], [-1.659, -6.158, 7.0], [-1.501, -3.695, 7.0], [-1.343, -1.232, 7.0], [0.711, -8.621, 7.0], [0.869, -6.158, 7.0]]}, "structure_after_dft": {"cell_A": [[-7.585, 0.0, 0.0], [1.896, -9.853, 0.0], [0.0, 0.0, 28.511]], "symbols": ["Zr", "Se", "Se", "Zr", "Se", "Se", "Zr", "Se", "Se", "Zr", "Se", "Se", "Zr", "Se", "Se", "Zr", "Se", "Se", "Cu", "Cu", "Cu", "Cu", "Cu", "Cu", "Cu", "Cu", "Cu", "Cu", "Cu", "Cu", "Cu", "Cu", "Cu", "Cu", "Cu", "Cu", "Cu", "Cu", "Cu", "Cu", "Cu", "Cu", "Cu", "Cu", "Cu", "Cu", "Cu", "Cu", "Cu", "Cu", "Cu", "Cu", "Cu", "Cu", "Cu", "Cu", "Cu", "Cu", "Cu", "Cu", "Cu", "Cu", "Cu", "Cu", "Cu", "Cu", "Cu", "Cu", "Cu", "Cu", "Cu", "Cu", "Cu", "Cu", "Cu", "Cu", "Cu", "Cu", "Cu", "Cu", "Cu", "Cu", "Cu", "Cu", "Cu", "Cu", "Cu", "Cu", "Cu", "Cu"], "positions_A": [[-9.476, -16.226, 19.938], [-9.487, -14.058, 21.52], [-7.595, -15.083, 18.293], [-11.381, -12.936, 19.988], [-11.393, -10.715, 21.473], [-9.5, -11.878, 18.282], [-5.709, -16.221, 19.915], [-5.702, -14.058, 21.504], [-3.791, -15.106, 18.351], [-7.604, -12.933, 19.985], [-7.588, -10.714, 21.47], [-5.698, -11.873, 18.352], [-9.493, -9.668, 19.908], [-9.482, -7.476, 21.461], [-7.614, -8.572, 18.237], [-5.699, -9.651, 19.891], [-5.7, -7.468, 21.446], [-3.785, -8.564, 18.224], [-5.532, -7.386, 15.96], [-5.387, -4.929, 16.005], [-5.197, -2.459, 16.033], [-5.058, 0.013, 16.015], [-3.018, -7.393, 16.015], [-2.845, -4.933, 16.014], [-2.686, -2.457, 16.032], [-2.519, 0.012, 16.015], [-0.469, -7.397, 16.019], [-0.332, -4.937, 16.007], [-0.148, -2.46, 16.006], [0.004, -0.01, 16.014], [0.711, -8.621, 14.226], [0.869, -6.158, 14.226], [-6.558, -3.695, 14.226], [-6.4, -1.232, 14.226], [-4.345, -8.621, 14.226], [-4.187, -6.158, 14.226], [-4.029, -3.695, 14.226], [-3.871, -1.232, 14.226], [-1.817, -8.621, 14.226], [-1.659, -6.158, 14.226], [-1.501, -3.695, 14.226], [-1.343, -1.232, 14.226], [-2.528, 0.0, 12.405], [-0.474, -7.39, 12.405], [-0.316, -4.926, 12.405], [-0.158, -2.463, 12.405], [0.0, 0.0, 12.405], [-5.53, -7.39, 12.405], [-5.372, -4.926, 12.405], [-5.214, -2.463, 12.405], [-5.056, 0.0, 12.405], [-3.002, -7.39, 12.405], [-2.844, -4.926, 12.405], [-2.686, -2.463, 12.405], [-3.871, -1.232, 10.594], [-1.817, -8.621, 10.594], [-1.659, -6.158, 10.594], [-1.501, -3.695, 10.594], [-1.343, -1.232, 10.594], [0.711, -8.621, 10.594], [0.869, -6.158, 10.594], [-6.558, -3.695, 10.594], [-6.4, -1.232, 10.594], [-4.345, -8.621, 10.594], [-4.187, -6.158, 10.594], [-4.029, -3.695, 10.594], [-5.214, -2.463, 8.781], [-5.056, 0.0, 8.781], [-3.002, -7.39, 8.781], [-2.844, -4.926, 8.781], [-2.686, -2.463, 8.781], [-2.528, 0.0, 8.781], [-0.474, -7.39, 8.781], [-0.316, -4.926, 8.781], [-0.158, -2.463, 8.781], [0.0, 0.0, 8.781], [-5.53, -7.39, 8.781], [-5.372, -4.926, 8.781], [-6.558, -3.695, 7.019], [-6.4, -1.232, 7.019], [-4.345, -8.621, 7.019], [-4.187, -6.158, 7.019], [-4.029, -3.695, 7.019], [-3.871, -1.232, 7.019], [-1.817, -8.621, 7.019], [-1.659, -6.158, 7.019], [-1.501, -3.695, 7.019], [-1.343, -1.232, 7.019], [0.711, -8.621, 7.019], [0.869, -6.158, 7.019]]}}], "notes_on_the_results": {"notes": ["in the slab's own method the sheet's conduction edge lies at +0.09 eV from the Fermi level, so with 0.1 eV of smearing electrons enter that band and hold the Fermi level there; the electron barrier uses HSE06's edge with its spin–orbit shift, which lies at +0.18 eV from that one", "the sheet is chemically bound, by over 1 J/m², so mixed states may lie in its gap, and the barriers only say where the free sheet's edges would lie"]}, "run_times": ["starting structure from the learned potential PET-MAD, 2 runs (78 to 90 atoms): 31 to 67 s each on 16 vCPUs (AMD EPYC).", "r²SCAN+rVV10 relaxation in our DFT code, 2 runs (78 to 90 atoms): 1,001 to 1,289 s each on 16 vCPUs (AMD EPYC).", "r²SCAN+rVV10 single point in our DFT code, 2 runs (78 to 90 atoms): 166 to 326 s each on 60 vCPUs (Intel Xeon).", "r²SCAN+rVV10 single points on the whole and its two parts in our DFT code, 2 runs (78 to 90 atoms): 205 to 501 s each on 16 vCPUs (AMD EPYC, Intel Xeon)."]}